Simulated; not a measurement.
{"formula": "Fe4GaAl5", "space_group": "Pmmm", "property": "Raman spectrum", "method": {"name": "harmonic modes at Γ, from force constants by displacements in r²SCAN", "program": "The DFT code, with our own scripts for the modes and their symmetries", "known_error": "In our tests on 8 metals, half of 23 measured Raman lines were met within 2.1%, but three were 13 to 15% off."}, "notes": ["The lines' areas aren't calculated.", "Scattering by magnons is left out.", "The k-points can move a metal's low modes far: in our tests a denser mesh raised one by half in one metal, and made a large imaginary one real in another.", "Wavevectors q are in the reciprocal axes of the conventional cell.", "The remaining notes are on the crystal's structure and ground state.", "r²SCAN puts the magnetic metals Cr, Fe and Co too low in energy beside many of their compounds, so one that has been made can seem unstable, most of all where that element is among its competing phases.", "r²SCAN can give a metal moments that are too large, or that the real one lacks, and can choose the wrong order."], "caution": "Some of these results are doubtful; see the notes after them.", "structure": {"cell": {"a": 2.958, "b": 3.186, "c": 13.724}, "sites": [["Fe", "2q", 0, 0, 0.2011], ["Fe", "2q", 0, 0, 0.4086], ["Ga", "1a", 0, 0, 0], ["Al", "1h", 0.5, 0.5, 0.5], ["Al", "2t", 0.5, 0.5, 0.1137], ["Al", "2t", 0.5, 0.5, 0.3029]], "relaxed_in": "r²SCAN", "starting_structure": "a calculated one from the Alexandria database"}, "values": {"lines_allowed_by_symmetry": 12, "strongest_line_cm-1": null, "strongest_line_percent_of_area": null, "strongest_line_efficiency_1e-9_per_cm_per_sr": null, "total_efficiency_1e-9_per_cm_per_sr": null, "lines": [{"frequency_cm-1": 108, "symmetry": "B2g", "kinetic_energy_and_motion": "Fe 64%, Al 36%"}, {"frequency_cm-1": 113, "symmetry": "B3g", "kinetic_energy_and_motion": "Fe 65%, Al 35%"}, {"frequency_cm-1": 141, "symmetry": "Ag", "kinetic_energy_and_motion": "Fe 74%, Al 26%"}, {"frequency_cm-1": 186, "symmetry": "B2g", "kinetic_energy_and_motion": "Fe 76%, Al 24%"}, {"frequency_cm-1": 198, "symmetry": "B3g", "kinetic_energy_and_motion": "Fe 76%, Al 24%"}, {"frequency_cm-1": 231, "symmetry": "Ag", "kinetic_energy_and_motion": "Fe 98%"}, {"frequency_cm-1": 267, "symmetry": "B2g", "kinetic_energy_and_motion": "Al 70%, Fe 30%"}, {"frequency_cm-1": 285, "symmetry": "B3g", "kinetic_energy_and_motion": "Al 71%, Fe 29%"}, {"frequency_cm-1": 303, "symmetry": "B2g", "kinetic_energy_and_motion": "Al 70%, Fe 30%"}, {"frequency_cm-1": 315, "symmetry": "Ag", "kinetic_energy_and_motion": "Al 74%, Fe 26%"}, {"frequency_cm-1": 325, "symmetry": "B3g", "kinetic_energy_and_motion": "Al 70%, Fe 30%"}, {"frequency_cm-1": 398, "symmetry": "Ag", "kinetic_energy_and_motion": "Al 99%"}], "optical_modes_by_where_symmetry_allows_them": {"Raman": "4Ag + 4B2g + 4B3g", "infrared": "5B1u + 5B2u + 5B3u"}}, "ground_state": {"method": "r²SCAN", "program": "dft", "energy_above_hull_meV_per_atom": 91, "magnetic_order": "antiferromagnetic"}, "notes_on_the_results": {"notes": ["In r²SCAN the crystal has no gap, so any laser would be in resonance.", "Its harmonic spectrum, by frozen waves, has a mode of 39i cm⁻¹ at q = (0, 1/2, 0), so the crystal may distort at 0 K, and all of this is for the undistorted structure. r²SCAN can invent an imaginary mode in a magnetic metal: in our test it gave a stable ferromagnet (hcp Co) a large one, in two programs.", "The remaining notes are on the crystal's structure and ground state.", "The crystal's relaxation began in space group P4/mmm with 10 atoms in the primitive cell, and didn't keep that symmetry."]}, "run_times": {"this_property": ["r²SCAN finite-difference Γ-point phonons with their ground state (20 atoms, 336 k-points, spin-polarised): 56 min on 16 vCPUs (Intel Xeon)."]}}